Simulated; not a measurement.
{"formula": "HfNiGe2", "space_group": "P4/nmm", "property": "Bader charges", "method": {"name": "r²SCAN, with Bader's analysis of the density", "program": "our DFT code", "known_error": "In our tests on over 100 crystals, our DFT code's and VASP's mean charges of an element differed by 0.01 e in the median, and by about 0.3 e at most, in perchlorates, where our DFT code's match a calculation with all the electrons."}, "notes": ["A Bader charge is not an oxidation state: in a salt it's usually smaller, and in an alloy it also counts how the atoms share the space.", "Our own script averages the atoms' charges, and gives any maximum of the density on a bond between two like atoms of a non-metal or metalloid to those atoms.", "Electrons between the atoms, as in an electride, count as an atom's unless the density has a maximum there.", "The values leave out spin–orbit coupling."], "structure": {"origin_choice": 2, "cell": {"a": 3.792, "c": 8.782}, "sites": [["Hf", "2c", 0.25, 0.25, 0.2545], ["Ni", "2a", 0.75, 0.25, 0], ["Ge", "2b", 0.75, 0.25, 0.5], ["Ge", "2c", 0.25, 0.25, 0.8385]], "relaxed_in": "r²SCAN", "starting_structure": "a calculated one from the Alexandria database"}, "values": {"mean_charges_e": {"Hf": 1.62, "Ni": -0.35, "Ge": -0.63}, "mean_basin_volumes_Å3": {"Hf": 13.8, "Ni": 12.3, "Ge": 18.5}}, "ground_state": {"method": "r²SCAN", "program": "our DFT code", "energy_above_hull_meV_per_atom": 90, "magnetic_order": "none"}, "run_times": {"this_property": ["Our DFT code, r²SCAN single point with Bader charges (8 atoms, 648 k-points): 28 s on 4 vCPUs (AMD EPYC)."]}}